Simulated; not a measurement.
{"formula": "Ca3Zr2O7", "space_group": "Cmcm", "property": "large polarons", "method": {"name": "r²SCAN, by Fröhlich's model and Feynman's solution of it, from the band masses, the Born charges and the vibrations at Γ", "program": "dft", "known_error": "In our tests on six simple semiconductors and halides, the electrons' coupling lay within 20% of the value that follows from measurements in five (listed by Devreese, arXiv:cond-mat/0004497) and was half of it in CuCl (whose measured phonon we took from memory), and holes, edges of d or f bands and compounds of Pb, Bi or Po weren't tested."}, "notes": ["The remaining notes are on the crystal's structure and ground state.", "The gap in r²SCAN is typically 20 to 30% too narrow, by our tests."], "caution": "Some of these results are doubtful; see the notes after them.", "structure": {"cell": {"a": 19.847, "b": 5.753, "c": 5.738}, "sites": [["Ca", "4c", 0, 0.2217, 0.25], ["Ca", "8g", 0.1923, 0.2435, 0.25], ["Zr", "8g", 0.1014, 0.745, 0.25], ["O", "4c", 0, 0.6296, 0.25], ["O", "8e", 0.0763, 0, 0], ["O", "8e", 0.3726, 0, 0], ["O", "8g", 0.2008, 0.8529, 0.25]], "relaxed_in": "r²SCAN", "starting_structure": "a calculated one from the Materials Project"}, "values": {"electron_frohlich_coupling": null, "electron_polaron_binding_meV": null, "electron_polaron_mass_m_e": null, "hole_frohlich_coupling": null, "hole_polaron_binding_meV": null, "hole_polaron_mass_m_e": null, "mean_longitudinal_polar_phonon_meV": null}, "ground_state": {"method": "r²SCAN", "program": "dft", "energy_above_hull_meV_per_atom": 61, "magnetic_order": "none"}, "notes_on_the_results": {"notes": ["A vibration at Γ is imaginary, at 143i cm⁻¹, so the crystal would distort. That vibration's kinetic energy is 63% O and 37% Ca. The model can't be solved with that vibration. ε∞, which doesn't depend on the vibrations, is 3.99.", "The remaining notes are on the crystal's structure and ground state.", "Another structure of this formula, one built by analogy in space group Cmc2_1, lies 37 meV per atom below the crystal."]}, "run_times": {"this_property": ["r²SCAN DFPT Γ-point phonons, permittivity and Born charges with their ground state (24 atoms, 32 k-points, further k-points of its own for the field's response): 56 s on 16 vCPUs (AMD EPYC).", "r²SCAN single point with band energies (24 atoms, 32 k-points, bands at 56 k-points): 16 s on 16 vCPUs (AMD EPYC).", "r²SCAN single point with band energies, 3 runs (24 atoms, 32 k-points): from 11 s to 17 s (both of those: bands at 7 k-points) on 4 vCPUs (AMD EPYC), summing to 40 s.", "Together these used 22 vCPU-minutes."]}}